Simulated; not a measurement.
{"formula": "Ca3Au7Ge4", "space_group": "C2/m", "property": "plasma frequency and Fermi velocity", "method": {"name": "r²SCAN", "program": "The DFT code and BoltzTraP2 26.3.1", "known_error": "In our tests on 28 metals, its plasma frequencies missed the measured ones by 13% in the median and were mostly too high, most of all in the magnets Fe and FeSn, at 1.7 and 2.6 times the measured."}, "notes": ["BoltzTraP2 interpolated the bands from 1566 irreducible k-points. The sums over the Fermi surface are at 300 K, without spin–orbit coupling. The plasma frequency is Drude's, unscreened. All electrons are taken to have one mean free path λ, which isn't calculated. Correlations that make electrons heavier are left out."], "caution": "The crystal's structure or ground state is in some doubt; see the notes after the results.", "structure": {"cell": {"a": 16.283, "b": 4.388, "c": 9.66, "beta": 125.38}, "sites": [["Ca", "2a", 0, 0, 0], ["Ca", "4i", 0.3224, 0, 0.3294], ["Au", "2c", 0, 0, 0.5], ["Au", "4i", 0.1421, 0, 0.3958], ["Au", "4i", 0.3092, 0, 0.9538], ["Au", "4i", 0.4977, 0, 0.7415], ["Ge", "4i", 0.1161, 0, 0.8306], ["Ge", "4i", 0.3205, 0, 0.6975]], "relaxed_in": "r²SCAN", "starting_structure": "a calculated one from the Alexandria database"}, "values": {"plasma_frequency_eV": 3.66, "rms_fermi_velocity_1e5_m_per_s": 5.7, "resistivity_times_mean_free_path_1e-16_ohm_m2": 22.2, "lowest_plasma_frequency_eV": 2.79, "highest_plasma_frequency_eV": 4.75, "resistivity_times_mean_free_path_along_best_axis_1e-16_ohm_m2": 12.9, "resistivity_times_mean_free_path_along_worst_axis_1e-16_ohm_m2": 39.4}, "ground_state": {"method": "r²SCAN", "program": "dft", "energy_above_hull_meV_per_atom": 28, "magnetic_order": "none"}, "notes_on_the_results": {"notes": ["The plasma frequency is 4.75 eV along b, 3.14 at 6° from [10−1] and 2.79 at 26° from the normal to the ab plane, with a root mean square of 3.66. On their own k-mesh, these sums have 0.32 states per eV and atom at the Fermi level.", "The resistivity times λ is 12.9 × 10⁻¹⁶ Ω m² along b, 30.9 at 20° from c and 39.4 at 20° from the normal to the bc plane, with a harmonic mean of 22.2.", "The remaining notes are on the crystal's structure and ground state.", "Another structure of this formula, one from the Materials Project in space group Imm2, lies 14 meV per atom below the crystal."]}, "run_times": {"this_property": ["r²SCAN single point with band energies, 8 runs (14 atoms, 160 k-points): from 35 s (bands at 85 k-points) to 90 s (bands at 320 k-points) on 16 vCPUs (Intel Xeon), summing to 8.0 min.", "BoltzTraP2, band interpolation and Boltzmann transport, 4 runs (14 atoms, 6 bands): from 3 s (85 irreducible k-points) to 11 s (1,566 irreducible k-points) on 4 vCPUs (Intel Xeon), summing to 22 s.", "Together these used 2.2 vCPU-hours."]}}